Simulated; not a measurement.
{"formula": "Rb2AgPuCl6", "space_group": "I4/m", "property": "electric field gradients and quadrupole couplings", "method": {"name": "r²SCAN+U (U = 1 eV on Pu)", "program": "dft", "known_error": "In our tests on 74 crystals, none a known magnet or with a U, 83 quadrupole couplings lay typically 10% from the measured ones, but small ones can be far off, and in four salts with nearly degenerate d orbitals Fe's Mössbauer splittings were mostly 1.6 to 3 times too large."}, "notes": ["The gradients are for atoms at rest. Vzz is the tensor's principal value of largest size. A coupling is the size of eQVzz/h, for the isotope's tabulated quadrupole moment Q (Stone, IAEA, INDC(NDS)-0833, 2021). A site's number counts its element's sites in the structure's order.", "Spin–orbit coupling is left out, which can move the gradients at and beside Pu. In our tests it moved some heavy elements' by next to nothing, and Bi's in Bi₂Se₃ by over half.", "The gradients are those of the magnetic state, whose order, uneven filling of the orbitals or slight distortion can give a site a gradient or an asymmetry that the structure's symmetry forbids. Where it makes a site's atoms differ, the largest is given. An NQR line leaves out the hyperfine field of that order, which would split it.", "The remaining notes are on the crystal's structure and ground state.", "With spin–orbit coupling a gap in r²SCAN+U is usually too narrow, so it needn't be nearer the real one than the gap without.", "r²SCAN+U can choose the wrong magnetic order, or give one to a crystal that really has none."], "caution": "The crystal's structure or ground state is in some doubt; see the notes after the results.", "structure": {"cell": {"a": 7.427, "c": 11.055}, "sites": [["Rb", "4d", 0, 0.5, 0.25], ["Ag", "2a", 0, 0, 0], ["Pu", "2b", 0, 0, 0.5], ["Cl", "4e", 0, 0, 0.2521], ["Cl", "8h", 0.186, 0.3147, 0]], "relaxed_in": "r²SCAN+U (U = 1 eV on Pu)", "starting_structure": "a calculated one from the Open Quantum Materials Database"}, "values": {"sites": {"Rb": {"Vzz_1e21_V_per_m2": -2.8, "asymmetry": 0.0, "isotope": "87Rb", "quadrupole_coupling_size_MHz": 9.04, "highest_NQR_line_MHz": 4.52}, "Ag": {"Vzz_1e21_V_per_m2": 1.59, "asymmetry": 0.0}, "Pu": {"Vzz_1e21_V_per_m2": null}, "Cl1": {"Vzz_1e21_V_per_m2": 3.93, "asymmetry": 0.0, "Vzz_axis": "along c (along its bonds to Ag and Pu)", "isotope": "35Cl", "quadrupole_coupling_size_MHz": 7.76, "highest_NQR_line_MHz": 3.88}, "Cl2": {"Vzz_1e21_V_per_m2": 5.63, "asymmetry": 0.12, "Vzz_axis": "at right angles to c", "isotope": "35Cl", "quadrupole_coupling_size_MHz": 11.1, "highest_NQR_line_MHz": 5.57}}}, "ground_state": {"method": "r²SCAN+U", "program": "dft", "energy_above_hull_meV_per_atom": 28, "magnetic_order": "ferromagnetic", "kind_of_order_is_decided_in_this_method": false}, "notes_on_the_results": {"notes": ["In 10²¹ V/m², Vzz comes out as +6.74 (asymmetry 0.00) at Pu. That isn't given as a value, since the f shell may be partly filled, and this calculation can't be relied on for which of its orbitals are filled.", "By Löwdin's projections, Cl1's p orbital along the axis of Vzz holds 1.80 electrons, and the two across it 1.88 each on average; Cl2's p orbital along the axis of Vzz holds 1.78 electrons, and the two across it 1.88 each on average. These counts move charge from anions to cations, so they compare only between sites with like neighbours, and to about 0.03 electron. In our tests an imbalance of under 0.2 electron followed the gradient poorly.", "The remaining notes are on the crystal's structure and ground state.", "The ground state's moments on plutonium are the spins alone, without the orbital moments that spin–orbit coupling brings. The real moments on plutonium, and their order, may be quite different, or they may vanish.", "The magnetic order is undecided, since the lowest states are too close to rank with confidence. The spins lie 7.4 Å or more apart and hardly couple, so they would be paramagnetic at all but the lowest temperatures.", "The electrons with a U may settle in several states, and this is the lowest that a search found in this cell."]}, "run_times": {"this_property": ["r²SCAN+U single point with electric field gradients (10 atoms, 128 k-points, spin-polarised): 82 s on 4 vCPUs (Intel Xeon).", "r²SCAN+U single point (10 atoms, 128 k-points, spin-polarised): 98 s on 4 vCPUs (Intel Xeon).", "Together these used 12 vCPU-minutes."]}}